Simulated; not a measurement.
{"material": "amorphous As₂₇Ge₁₈Se₅₅", "family": "infrared chalcogenide glasses", "design": {"base": "Se", "second": "Ge", "second_percent": 18, "third": "As", "third_percent": 27, "fourth": null, "fourth_percent": 0}, "nominal_atomic_percent": {"As": 27.0, "Ge": 18.0, "Se": 55.0}, "method": "A learned potential (a NEP) cooled 6 melts of about 100 atoms (starting temperature 1200 K) at 0.7 K/ps, under 0.3 GPa, and another, PET-MAD, annealed them. r²SCAN+rVV10 then relaxed each glass's atoms and volume at 0 K. The melts were cooled under a load, which was chosen to bring six trial glasses near their measured densities. So fast a quench leaves more disorder than a real glass has, and the composition may really crystallise or unmix. VASP then calculated the cells in r²SCAN+rVV10 at one k-point, without spin. A cell counts as relaxed if no force is over 0.15 eV/Å. A learned potential proposes how the ions follow a strain or a field, and directions in which it slides are pinned. That can leave one cell's modulus a fifth too high. The moduli are Voigt's averages, an upper bound. Neighbours are counted within 0.4 Å of the sum of their covalent radii but not across four-membered rings, and their means are over the atoms. The mean bond length averages each kind of bond's median. The formation energy is from the elements' crystals and molecules, whose runs had their own cutoff and k-meshes, with no correction. The electrons' responses are plain r²SCAN's. The spectrum is of independent electrons on a finer mesh, with the empty bands raised by HSE06's shift. Tauc's line is fitted where α is 100,000 to 400,000 per cm. The index is at 1550 nm, from that spectrum alone. The index leaves out the defects' absorption, below the Tauc gap or under 0.25 eV in r²SCAN. A nearly gapless cell's index can be a fifth from the others'.", "check_against_measurements": {"summary": "Against measurements on chalcogenide films and glasses, this method's mean error, and its root-mean-square error in a change, were: density 3% low and 4% (32 cases, and 1 with no value); Young's modulus 14% low and 20% (32 cases); index 7% high and 11% (18 cases); dielectric constant κ 4% high and 24% (8 cases, and 2 with no value); Tauc gap 22% low and 29% (27 cases). Over amorphous materials of all sorts, they were 1% high and 2% for 50 bond lengths, and 1% high and 13% for 53 coordination numbers. Between like materials the Tauc gap did no better than predicting no change. There were too few cases to judge dielectric constant κ. No formation energy or thermal conductivity was compared.", "properties": {"density": {"bar": "met", "least_change_taken_as_resolved": "10%"}, "Young's modulus": {"bar": "missed, with an error in a change of 20%, against a bar of 13% and 44% for predicting no change", "least_change_taken_as_resolved": "22%"}, "refractive index": {"bar": "missed, with an error in a change of 11%, against a bar of 3.5% and 22% for predicting no change", "least_change_taken_as_resolved": "13%"}, "mean bond length": {"bar": "missed, with an error in a change of 2.7% among films, against a bar of 2% and 22% for predicting no change", "least_change_taken_as_resolved": "4%"}, "mean coordination number": {"bar": "missed, with an error in a change of 13% (15% among films), against a bar of 10% and 69% for predicting no change", "least_change_taken_as_resolved": "17%"}}, "failed": {"Tauc gap, between like materials": "an error in a change of 29%, against a bar of 9% and 24% for predicting no change"}}, "remarks": ["Tauc's line is fitted to the cells' mean r²SCAN spectrum of independent electrons, raised by that much, where α is 100,000 to 400,000 cm⁻¹."], "density_g_per_cm3": {"mean": 4.32, "standard_error": 0.011, "cells": 6}, "youngs_modulus_gpa": {"mean": 16.378, "standard_error": 0.906, "cells": 6}, "refractive_index": {"mean": 2.757, "standard_error": 0.021, "cells": 4}, "static_dielectric_constant": {"mean": 10.333, "standard_error": 0.306, "cells": 4}, "tauc_gap_ev": {"mean": 1.473, "standard_error": 0.017, "cells": 4}, "mean_coordination": {"mean": 2.63, "standard_error": 0.005, "cells": 6}, "mean_bond_length_angstrom": {"mean": 2.415, "standard_error": 0.002, "cells": 6}, "formation_energy_ev_per_atom": {"mean": -0.107, "standard_error": 0.003, "cells": 6}, "reuss_lower_bound_on_youngs_modulus_gpa": 14.565, "neighbours": {"As": {"As": {"number": 1.111, "median_distance_angstrom": 2.501}, "Ge": {"number": 0.235, "median_distance_angstrom": 2.469}, "Se": {"number": 1.685, "median_distance_angstrom": 2.423}}, "Ge": {"As": {"number": 0.352, "median_distance_angstrom": 2.469}, "Ge": {"number": 0.056, "median_distance_angstrom": 2.557}, "Se": {"number": 3.519, "median_distance_angstrom": 2.383}}, "Se": {"As": {"number": 0.827, "median_distance_angstrom": 2.423}, "Ge": {"number": 1.152, "median_distance_angstrom": 2.383}, "Se": {"number": 0.03, "median_distance_angstrom": 2.349}}}, "spectrum": {"note": "Near and below the gap it includes the defect states that so fast a quench leaves.", "photon_energy_ev": [0.5, 1.0, 1.5, 2.0, 2.5, 3.0, 3.5, 4.0, 4.5], "epsilon_2": [0.0, 0.0, 0.291, 1.689, 3.963, 5.959, 7.328, 8.292, 8.821]}, "notes_on_the_results": {"remarks": ["HSE06's highest filled and lowest empty levels at Γ, which may be a defect's, lie 1.29, 1.21, 1.57, 1.69 eV apart in the cells. It puts the six levels on each side of the gap 0.49 eV further apart, on average, than r²SCAN does.", "The cells' own indices are 2.736, 2.820, 2.738, 2.732, and those cells' mean density is 4.316 g/cm³."]}, "run_times": ["melt and quench on a learned NEP in LAMMPS, and an anneal on PET-MAD-S 1.6, 6 runs (98 to 102 atoms): 1,129 to 1,376 s each on 4 vCPUs (AMD EPYC).", "r²SCAN+rVV10 relaxation in VASP, 6 runs (98 to 102 atoms): 308 to 1,547 s each on 16 vCPUs (AMD EPYC, Intel Xeon).", "r²SCAN response to a field in VASP, 4 runs (98 to 102 atoms): 961 to 1,937 s each on 16 vCPUs (AMD EPYC, Intel Xeon).", "r²SCAN+rVV10 force constants in VASP, 4 runs (98 to 102 atoms): 464 to 714 s each on 16 vCPUs (AMD EPYC, Intel Xeon).", "r²SCAN+rVV10 elastic constants in VASP, 6 runs (98 to 102 atoms): 746 to 1,053 s each on 16 vCPUs (AMD EPYC, Intel Xeon).", "HSE06 levels in VASP, 4 runs (98 to 102 atoms): 167 to 250 s each on 16 vCPUs (AMD EPYC, Intel Xeon).", "r²SCAN optical spectrum in VASP, 4 runs (98 to 102 atoms): 385 to 699 s each on 16 vCPUs (AMD EPYC, Intel Xeon)."]}